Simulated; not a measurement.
{"formula": "HfV3C2As2", "space_group": "P3m1", "property": "electric field gradients and quadrupole couplings", "method": {"name": "r²SCAN", "program": "dft", "known_error": "In our tests on 74 crystals, 83 quadrupole couplings of various elements lay typically 10% from the measured ones, and within 25% four times in five, though small ones can be far off."}, "notes": ["The gradients are for atoms at rest. Vzz is the tensor's principal value of largest size. A coupling is the size of eQVzz/h, for the isotope's tabulated quadrupole moment Q (Stone, IAEA, INDC(NDS)-0833, 2021). A site's number counts its element's sites in the structure's order.", "Spin–orbit coupling is left out, which can move the gradients at and beside Hf. In our tests it moved some heavy elements' by next to nothing, and Bi's in Bi₂Se₃ by over half."], "structure": {"cell": {"a": 3.192, "c": 11.534}, "sites": [["Hf", "1a", 0, 0, 0], ["V", "1a", 0, 0, 0.3246], ["V", "1b", "1/3", "2/3", 0.5001], ["V", "1b", "1/3", "2/3", 0.8021], ["C", "1c", "2/3", "1/3", 0.4132], ["C", "1c", "2/3", "1/3", 0.8901], ["As", "1a", 0, 0, 0.6517], ["As", "1b", "1/3", "2/3", 0.177]], "relaxed_in": "r²SCAN", "starting_structure": "a calculated one from the Open Quantum Materials Database"}, "values": {"sites": {"Hf": {"Vzz_1e21_V_per_m2": 7.0, "asymmetry": 0.0, "isotope": "177Hf", "quadrupole_coupling_size_MHz": 570, "highest_NQR_line_MHz": 122}, "V1": {"Vzz_1e21_V_per_m2": 0.19, "asymmetry": 0.0, "isotope": "51V", "quadrupole_coupling_size_MHz": 0.241, "highest_NQR_line_MHz": 0.052}, "V2": {"Vzz_1e21_V_per_m2": 1.22, "asymmetry": 0.0, "isotope": "51V", "quadrupole_coupling_size_MHz": 1.54, "highest_NQR_line_MHz": 0.329}, "V3": {"Vzz_1e21_V_per_m2": -0.3, "asymmetry": 0.0, "isotope": "51V", "quadrupole_coupling_size_MHz": 0.372, "highest_NQR_line_MHz": 0.08}, "C1": {"Vzz_1e21_V_per_m2": 0.35, "asymmetry": 0.0}, "C2": {"Vzz_1e21_V_per_m2": 0.22, "asymmetry": 0.0}, "As1": {"Vzz_1e21_V_per_m2": -9.59, "asymmetry": 0.0, "Vzz_axis": "along c", "isotope": "75As", "quadrupole_coupling_size_MHz": 72.1, "highest_NQR_line_MHz": 36.0}, "As2": {"Vzz_1e21_V_per_m2": -7.26, "asymmetry": 0.0, "Vzz_axis": "along c", "isotope": "75As", "quadrupole_coupling_size_MHz": 54.6, "highest_NQR_line_MHz": 27.3}}}, "ground_state": {"method": "r²SCAN", "program": "dft", "energy_above_hull_meV_per_atom": 53, "magnetic_order": "none"}, "notes_on_the_results": {"notes": ["By Löwdin's projections, As1's p orbital along the axis of Vzz holds 1.33 electrons, and the two across it 1.20 each on average; As2's p orbital along the axis of Vzz holds 1.32 electrons, and the two across it 1.19 each on average. These counts move charge from anions to cations, so they compare only between sites with like neighbours, and to about 0.03 electron. In our tests an imbalance of under 0.2 electron followed the gradient poorly.", "At Hf, V1, V2, V3, C1 and C2, a coarser mesh of k-points may change the gradient by up to a quarter, or by 0.04 × 10²¹ V/m² where it is small."]}, "run_times": {"this_property": ["r²SCAN single point with electric field gradients, 2 runs (8 atoms): 26 s (2,178 k-points) and 33 s (4,725 k-points) on 16 vCPUs (AMD EPYC).", "r²SCAN single point (8 atoms, 1,215 k-points): 48 s on 4 vCPUs (AMD EPYC).", "Together these used 19 vCPU-minutes."]}}